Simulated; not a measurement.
{"formula": "AcMo(BO3)2", "space_group": "R-3", "property": "Bader charges", "method": {"name": "r²SCAN+U (U = 2.7 eV on Mo), with Bader's analysis of the density", "program": "our DFT code", "known_error": "In our tests on over 100 crystals, our DFT code's and VASP's mean charges of an element differed by 0.01 e in the median, and by about 0.3 e at most, in perchlorates, where our DFT code's match a calculation with all the electrons."}, "notes": ["A Bader charge is not an oxidation state: in a salt it's usually smaller, and in an alloy it also counts how the atoms share the space.", "Our own script averages the atoms' charges, and gives any maximum of the density on a bond between two like atoms of a non-metal or metalloid to those atoms.", "The values leave out spin–orbit coupling.", "The remaining notes are on the crystal's structure and ground state.", "The gap in r²SCAN+U may be too narrow, but a U on Mo or W can also open a gap in a crystal that is really a metal.", "r²SCAN+U can choose the wrong magnetic order, or give one to a crystal that really has none."], "caution": "The crystal's structure or ground state is in some doubt; see the notes after the results.", "structure": {"cell": {"a": 5.048, "c": 16.923}, "sites": [["Ac", "3a", 0, 0, 0], ["Mo", "3b", 0, 0, 0.5], ["B", "6c", 0, 0, 0.239], ["O", "18f", 0.0401, 0.422, 0.909]], "relaxed_in": "r²SCAN+U (U = 2.7 eV on Mo)", "starting_structure": "a calculated one from the Alexandria database"}, "values": {"mean_charges_e": {"Ac": 2.41, "Mo": 2.06, "B": 2.41, "O": -1.55}, "mean_basin_volumes_Å3": {"Ac": 21.8, "Mo": 12.6, "B": 1.6, "O": 14.5}}, "ground_state": {"method": "r²SCAN+U", "program": "our DFT code", "energy_above_hull_meV_per_atom": 26, "magnetic_order": "ferromagnetic", "kind_of_order_is_decided_in_this_method": false}, "notes_on_the_results": {"notes": ["The remaining notes are on the crystal's structure and ground state.", "The magnetic order is undecided, since the lowest states are too close to rank with confidence.", "The gap depends on the order: in r²SCAN+U and on the same k-points, another state, with opposed spins and no net moment, has a gap that is 0.22 eV wider."]}, "run_times": {"this_property": ["Our DFT code, r²SCAN+U single point with Bader charges (10 atoms, 400 k-points, spin-polarised): 22 s on 16 vCPUs (Intel Xeon)."]}}